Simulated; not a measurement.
{"formula": "Rb2AgNbO4", "space_group": "I-4", "property": "refractive index and optical absorption", "method": {"name": "r²SCAN by independent particles, moved to HSE06's gap, without excitons, local fields, phonons or spin–orbit coupling", "program": "dft", "known_error": "In our tests on 54 crystals with direct gaps over 1.2 eV, it missed the refractive index measured below the gap by 3% on average, while Abbe numbers were about a quarter too high, and absorption near the edge was often only half the measured."}, "notes": ["The onsets share the error of HSE06's gap. In our tests on 25 oxides of early transition metals to which it gave 2 to 4 eV, HSE06 missed the measured gap, mostly an edge of absorption, by 0.4 eV on average, and was usually too wide.", "The remaining notes are on the crystal's structure and ground state.", "r²SCAN puts Cu's and Ag's filled d levels too high, so such a compound's gap is typically 0.8 to 1.5 eV too narrow, and can close."], "structure": {"cell": {"a": 6.417, "c": 7.562}, "sites": [["Rb", "2a", 0, 0, 0], ["Rb", "2c", 0, 0.5, 0.25], ["Ag", "2b", 0, 0, 0.5], ["Nb", "2d", 0, 0.5, 0.75], ["O", "8g", 0.1402, 0.3075, 0.6104]], "relaxed_in": "r²SCAN", "starting_structure": "a calculated one from the Alexandria database"}, "values": {"refractive_index_at_long_wavelengths": 1.8, "electronic_permittivity": 3.25, "refractive_index_at_589_nm": 1.84, "refractive_index_at_589_nm_by_polarisation": {"across c": 1.84, "along c": 1.82}, "birefringence_at_long_wavelengths": 0.018, "birefringence_at_589_nm": 0.02, "abbe_number": 35, "onset_of_direct_absorption_at_1_per_μm_eV": 4.69, "onset_above_band_gap_eV": 1.06, "onset_of_direct_absorption_at_10_per_μm_eV": 5.0, "direct_absorption_at_589_nm_per_μm": 0, "efficiency_of_an_ideal_solar_cell_0.5_μm_thick_by_direct_absorption_percent": 0.0}, "ground_state": {"method": "r²SCAN", "program": "dft", "energy_above_hull_meV_per_atom": 56, "magnetic_order": "none"}, "notes_on_the_results": {"notes": ["Every transition is moved up by 1.17 eV, which makes the least direct gap 4.56 eV, as in HSE06. The band gap in HSE06 is 3.62 eV, and without phonons nothing is absorbed between the two.", "The transition across r²SCAN's least direct gap, at Γ, is weak: its Kane energy 2|p|²/m is 0.01 eV, as a mean over polarisations (0.00 across c and 0.04 along c). The first transition at that point whose mean Kane energy is 1 eV or more lies 2.16 eV higher.", "The polarisations' onsets lie close together: their spread, from where one reaches 1 per μm to where all do, is 0.07 eV.", "Up to 12 eV, the mean ε₂, smoothed by 0.1 eV, has 5 peaks, of which the lowest in energy and the most prominent are 0.79 at 5.1 eV, 3.6 at 7.1 eV, 4.0 at 7.9 eV and 4.5 at 9.0 eV."]}, "run_times": {"this_property": ["HSE06 single point with band energies (8 atoms, 4×4×4 k-mesh, bands at 1 k-point): 14 s on 16 vCPUs (Intel Xeon).", "r²SCAN single point with independent-particle optics (8 atoms, 108 k-points, 73 bands, k·p interpolation between the k-points): 41 s on 4 vCPUs (Intel Xeon).", "r²SCAN single point with independent-particle optics (8 atoms, 108 k-points, 1 k-point for the optics, 20 empty bands): 19 s on 4 vCPUs (Intel Xeon).", "Together these used 7.7 vCPU-minutes."]}}